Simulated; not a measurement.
{"formula": "SrRh2SiAs", "space_group": "I4mm", "property": "electric field gradients and quadrupole couplings", "method": {"name": "r²SCAN", "program": "dft", "known_error": "In our tests on 74 crystals, 83 quadrupole couplings of various elements lay typically 10% from the measured ones, and within 25% four times in five, though small ones can be far off."}, "notes": ["The gradients are for atoms at rest. Vzz is the tensor's principal value of largest size. A coupling is the size of eQVzz/h, for the isotope's tabulated quadrupole moment Q (Stone, IAEA, INDC(NDS)-0833, 2021)."], "caution": "Some of these results are doubtful; see the notes after them.", "values": {"sites": {"Sr": {"Vzz_1e21_V_per_m2": -3.1, "asymmetry": 0.0, "isotope": "87Sr", "quadrupole_coupling_size_MHz": 22.9, "highest_NQR_line_MHz": 3.81}, "Rh": {"Vzz_1e21_V_per_m2": -1.71, "asymmetry": 0.88}, "Si": {"Vzz_1e21_V_per_m2": 3.9, "asymmetry": 0.0}, "As": {"Vzz_1e21_V_per_m2": 5.87, "asymmetry": 0.0, "Vzz_axis": "along c", "isotope": "75As", "quadrupole_coupling_size_MHz": 44.1, "highest_NQR_line_MHz": 22.1}}}, "structure": {"cell": {"a": 4.137, "c": 10.796}, "sites": [["Sr", "2a", 0, 0, 0], ["Rh", "4b", 0, 0.5, 0.2465], ["Si", "2a", 0, 0, 0.6414], ["As", "2a", 0, 0, 0.3754]], "relaxed_in": "r²SCAN", "starting_structure": "a calculated one from the Open Quantum Materials Database"}, "ground_state": {"method": "r²SCAN", "program": "dft", "energy_above_hull_meV_per_atom": 50, "magnetic_order": "none"}, "notes_on_the_results": {"notes": ["By Löwdin's projections, As's p orbital along the axis of Vzz holds 1.13 electrons, and the two across it 1.23 each on average. These counts move charge from anions to cations, so they compare only between sites with like neighbours, and to about 0.03 electron. In our tests an imbalance of under 0.2 electron followed the gradient poorly.", "At Sr, Rh and Si, a coarser mesh of k-points may change the gradient by up to a quarter, or by 0.04 × 10²¹ V/m² where it is small.", "Where the asymmetry is near 1, Vzz's sign and axis say little."]}, "run_times": {"this_property": ["r²SCAN single point with electric field gradients, 2 runs (5 atoms): 21 s (2,025 k-points) and 44 s (4,608 k-points) on 4 vCPUs (AMD EPYC).", "r²SCAN single point (5 atoms, 972 k-points): 16 s on 4 vCPUs (AMD EPYC).", "Together these used 5.4 vCPU-minutes."]}}